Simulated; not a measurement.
{"formula": "MnAlCl5", "space_group": "C2/c", "property": "relaxed structure and formation energy", "method": {"name": "r²SCAN+U+rVV10 (U = 1.7 eV on Mn)", "program": "dft", "known_error": "On oxides and halides with a U in our tests, it missed measured formation enthalpies by 0.03 eV per atom and volumes by 2% on average. Its competing phases and elements may have used any of our builds. Put on one zero, their energies agreed within 0.13 meV per atom in nine of ten, but about one magnetic run in fifty ended in another state."}, "notes": ["A learned potential took the relaxation's first steps, and DFT finished it. No distortion of lower symmetry was looked for, except any that an order of spins or orbitals brings, so the crystal may be unstable against one.", "The hull is built from a list of measured and predicted phases of these elements, in the same method. Most of those were relaxed by a learned potential and then loosely by DFT, which in a few left the potential's cell as it was.", "The energies of the metals with a U, and of O₂, F₂ and Cl₂, each have a shift that is fitted to measured formation enthalpies.", "A label such as Cl1 counts that element's sites, in the structure's order.", "The formation energy is relative to Mn's fitted energy, fcc Al and Cl₂'s fitted energy.", "Our list of phases has no other structure of this formula, so none was compared.", "In our tests on five chlorides and bromides, the gap in r²SCAN with a U was up to 1.5 eV too narrow.", "r²SCAN+U+rVV10 can choose the wrong magnetic order, or give one to a crystal that really has none."], "values": {"formation_energy_eV_per_atom": -1.653, "energy_above_hull_meV_per_atom": 60, "band_gap_eV": 4.43, "gap_is_direct": false, "least_direct_gap_eV": 4.55, "density_g_per_cm3": 2.38, "volume_Å3_per_atom": 25.87, "magnetic_order": "antiferromagnetic", "kind_of_order_is_decided_in_this_method": true, "net_moment_μB_per_formula_unit": 0.0, "dimensions_of_bonding": 3, "is_polar": false, "nearest_neighbours_Å": {"Al–Cl": 2.15, "Mn–Cl": 2.43}, "neighbours": {"Mn": "6 Cl (2 at 2.43, 2 at 2.60 and 2 at 2.62 Å) [MnCl₆ octahedron, angles 84 to 96°]", "Al": "4 Cl at 2.15 Å [AlCl₄ tetrahedron, angles 103 to 115°]", "Cl1": "2 Mn at 2.43 Å (147° apart)", "Cl2": "1 Al at 2.15 Å and 1 Mn at 2.62 Å (Al–Cl–Mn 133°)", "Cl3": "1 Al at 2.15 Å and 1 Mn at 2.60 Å (Al–Cl–Mn 131°)"}, "lowest_mixture_of_other_formulas": [{"formula": "AlCl3", "space_group": "C2/m", "share_of_atoms": 0.571, "formation_energy_eV_per_atom": -1.772, "structure_is_from": "the Materials Project"}, {"formula": "MnCl2", "space_group": "R-3m", "share_of_atoms": 0.429, "formation_energy_eV_per_atom": -1.635, "structure_is_from": "the Materials Project"}], "energy_above_that_mixture_meV_per_atom": 60}, "structure": {"cell": {"a": 9.653, "b": 9.188, "c": 9.296, "beta": 118.54}, "sites": [["Mn", "4a", 0, 0, 0], ["Al", "4e", 0, 0.4045, 0.25], ["Cl", "4e", 0, 0.924, 0.25], ["Cl", "8f", 0.0256, 0.2786, 0.4557], ["Cl", "8f", 0.1986, 0.4503, 0.8388]], "relaxed_in": "r²SCAN+U+rVV10 (U = 1.7 eV on Mn)", "before_relaxation": {"source": "a calculated one from the Alexandria database", "space_group": "C2/c", "cell": {"a": 9.825, "b": 9.88, "c": 9.254, "beta": 118.33}, "sites": [["Mn", "4a", 0, 0, 0], ["Al", "4e", 0, 0.3829, 0.25], ["Cl", "4e", 0, 0.9316, 0.25], ["Cl", "8f", 0.0108, 0.2637, 0.4511], ["Cl", "8f", 0.1951, 0.4791, 0.8423]]}}, "notes_on_the_results": {"notes": ["Through its 6 Cl, Mn shares corners with 2 Mn (Mn–Cl–Mn 147°) and 4 Al. Through its 4 Cl, Al shares corners with 4 Mn.", "Occupations of the d shells' natural orbitals, out of 1 for each spin, with U = 1.7 eV on Mn: Mn, majority 1.00 × 3, 0.99 × 2 and minority 0.11, 0.07, 0.03 × 2, 0.02.", "The band gap is indirect, from the zone-boundary point k = (0.5, 0.5, −0.5) to Γ. The least direct gap lies at Γ. Here k is in the reciprocal axes of the conventional cell."]}, "run_times": {"relaxation_and_ground_state": ["The learned potential PET-OMat, first guess at the structure, which DFT may not use (14 atoms): 9 s on 4 vCPUs (Intel Xeon).", "r²SCAN+U+rVV10 single point, 17 runs (spin-polarised): from 5 s (14 atoms, 32 k-points, light settings) to 37 s (14 atoms, 128 k-points) on 16 vCPUs, summing to 3.5 min.", "r²SCAN+U+rVV10 single point (14 atoms, 32 k-points, spin-polarised, light settings): 25 s on 4 vCPUs (Intel Xeon).", "r²SCAN+U+rVV10 relaxation, 4 runs (spin-polarised): from 7 s (14 atoms, 32 k-points, 2 steps) to 23 s (14 atoms, 32 k-points, 6 steps) on 16 vCPUs, summing to 60 s.", "r²SCAN+U+rVV10 single point with band energies, 2 runs (14 atoms, 128 k-points, spin-polarised): 42 s (bands at 121 k-points) and 48 s (bands at 65 k-points) on 16 vCPUs (Intel Xeon).", "Together these used 99 vCPU-minutes."]}}